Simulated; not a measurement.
{"formula": "MnNi4Cu3", "space_group": "P2/c", "property": "orbital make-up of the electronic states", "method": {"name": "r²SCAN, with Löwdin's projections of the states", "program": "our DFT code", "known_error": "In our tests on 61 crystals, our DFT code and VASP agreed within 0.05 eV on a centre and 1 point on a share nine times in ten, but another choice of orbitals often changes a share by 10 to 60% of itself, and typically moves a centre by 0.1 eV, or by 0.3 for an early metal's d and 0.7 for a metal's p."}, "notes": ["Our DFT code projects the states on free atoms' orbitals, made orthogonal by Löwdin's method, and our own script averages over energy, so counts and shares are approximate.", "A shell's centre is the mean energy of the middle 80% of its filled states, over all its element's atoms, and its marks are the means around their 10% and 90% points. Its count includes its share of the bonds, so a formally empty shell has one too.", "Energies are from the Fermi level, and states are counted down to −12 eV. A shell may have gaps between its marks, so its centre is a mean and needn't be a level. Weight in a distant band can pull a mark far out, and the centre too.", "Densities of states are of both spins, and are converged to about 5%, except beside narrow peaks and in dips. Those at the Fermi level are averaged over about 0.1 eV, so beside a steep edge they take in its tail.", "The rest of the states lies in shells that aren't named, such as most elements' outer s, or in no orbital, as between the atoms. Most metals' empty p shells aren't projected on, so their neighbours' counts and shares take in part of that weight.", "The remaining notes are on the crystal's structure and ground state.", "r²SCAN can give a metal moments that are too large, or that the real one lacks, and can choose the wrong order."], "values": {"filled_shells": {"Mn 3d": {"electrons_per_atom": 5.7, "centre_eV": -2.87, "lower_mark_eV": -4.8, "upper_mark_eV": -1.0}, "Ni 3d": {"electrons_per_atom": 8.9, "centre_eV": -1.88, "lower_mark_eV": -3.9, "upper_mark_eV": -0.5}, "Cu 3d": {"electrons_per_atom": 9.7, "centre_eV": -3.14, "lower_mark_eV": -4.5, "upper_mark_eV": -1.6}}, "states_at_the_fermi_level_per_eV_per_atom": 0.77, "mean_states_per_eV_per_atom_in_ranges_from_the_fermi_level": {"−1.5 to 0 eV": 1.67, "−0.3 to 0 eV": 1.06, "0 to 0.3 eV": 0.63, "0 to 1.5 eV": 0.47}, "shares_at_the_fermi_level_percent": {"Ni 3d": 73, "Cu 3d": 7, "Mn 3d": 4, "the rest": 15}, "states_at_the_fermi_level_per_eV_per_atom_of_its_element": {"Mn 3d": 0.27, "Ni 3d": 1.13, "Cu 3d": 0.15}}, "structure": {"cell": {"a": 4.35, "b": 5.03, "c": 8.326, "beta": 99.99}, "sites": [["Mn", "2e", 0, 0.1347, 0.25], ["Ni", "2e", 0, 0.6263, 0.25], ["Ni", "2f", 0.5, 0.3793, 0.25], ["Ni", "4g", 0.2488, 0.3842, 0.5013], ["Cu", "2f", 0.5, 0.8677, 0.25], ["Cu", "4g", 0.2555, 0.1275, 1.0003]], "relaxed_in": "r²SCAN", "starting_structure": "a calculated one from the Alexandria database"}, "ground_state": {"method": "r²SCAN", "program": "our DFT code", "energy_above_hull_meV_per_atom": 89, "magnetic_order": "ferromagnetic"}, "notes_on_the_results": {"notes": ["Within 1.5 eV of the Fermi level the density of states, per eV and atom and averaged over about 0.1 eV, is highest (2.33) at −1.05 eV. Within 1.5 eV of the Fermi level it is lowest (0.37) at +0.80 eV."]}, "run_times": {"this_property": ["Our DFT code, r²SCAN single point with density of states (16 atoms, 280 k-points, 1,560-point k-mesh for the density of states, spin-polarised): 4.0 min on 16 vCPUs (Intel Xeon)."]}}